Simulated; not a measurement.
{"formula": "RbSmMo2O8", "space_group": "Pbcn", "property": "point defect", "of": {"defect": "Sm on Rb's site"}, "method": {"name": "r²SCAN supercell at one k-point, searched from several starting structures in PBEsol, corrected for its size, and set against HSE06's band edges, with the 4f electrons of Sm held in the core, as many as Sm³⁺ has", "program": "VASP 6.6.1, with our DFT code for the band edges and the permittivity, and pydefect 0.10.1 for the correction", "known_error": "This sort of defect wasn't checked systematically, but donors' levels deeper than 0.1 eV were 0.4 eV from measured ones on average, and anion vacancies' 0.6 eV; any level at which the 4f shell of Sm gains or loses an electron is missing, and so is any charge that needs one; formation energies were 0.5 eV off for Schottky and Frenkel pairs, nearly all in halides, and a like calculation of neutral oxygen vacancies was 0.8 eV off."}, "notes": ["Aligned by the mean electrostatic potential, HSE06's valence-band top lies 0.71 eV below r²SCAN's, and its conduction-band bottom 0.36 eV above r²SCAN's, whose gap is 4.03 eV with the supercell's settings. The 4f electrons of Sm are held in the core, so any band edge, level or trapping that they would bring is left out. Unless it is said below, a deep level stays put while those edges move, so its depth changes by that edge's shift.", "The remaining notes are on the crystal's structure and ground state.", "Sm is calculated as trivalent, with its 4f electrons held in the core, so their moment and levels are left out. Its PAW file is pslibrary's, regenerated with an added f projector that was set by agreement with VASP.", "Sm's empty 4f level may really lie below the conduction band, and narrow the gap.", "The gap in r²SCAN is usually too narrow, unless a real 4f level lies inside it."], "caution": "Some of these results are doubtful; see the notes after them.", "values": {"host_band_gap_eV": 5.11, "stable_charges": [2, 1, -1, -2], "further_charges_may_be_stable": true, "transition_levels": [{"charges": "+2/+1", "above_valence_band_eV": 4.23, "below_conduction_band_eV": 0.88}, {"charges": "+1/-1", "above_valence_band_eV": 4.43, "below_conduction_band_eV": 0.68}, {"charges": "-1/-2", "above_valence_band_eV": 4.54, "below_conduction_band_eV": 0.57}], "formation_energy_with_fermi_level_at_valence_band_top_eV": {"+2": -5.9, "+1": -1.67, "0": 2.8, "-1": 7.2, "-2": 11.73}, "formation_energy_with_fermi_level_in_mid_gap_eV": -0.79, "growth_for_these_energies": {"favours_the_defect": "most", "chemical_potentials_from_elements_at_0_K_eV": {"Sm": -5.35, "Rb": -2.05}, "in_equilibrium_with": ["solid MoO₂ from the Materials Project", "solid Sm₂MoO₆ from the Materials Project"]}, "opposite_growth": {"chemical_potentials_from_elements_at_0_K_eV": {"Sm": -8.9, "Rb": -3.06}, "in_equilibrium_with": ["O₂ gas at 1000 K and 1 bar", "solid Rb₂Mo₂O₇ from the Materials Project"], "adds_to_formation_energy_eV": 2.54}, "unpaired_electrons_outside_4f_shells": {"+2": 0, "+1": 1, "-1": 3, "-2": 4}, "capture_of_a_carrier": {"charge_before": 1, "captures": "hole", "zero_phonon_line_eV": 4.23, "relaxation_energy_eV": 0.59, "mean_phonon_energy_meV": 75, "huang_rhys_factor": 7.9, "classical_barrier_to_nonradiative_capture_eV": 5.56, "emission_peak_if_radiative_eV": 3.64, "emission_width_at_300_K_eV": 0.53}}, "structure": {"cell": {"a": 5.142, "b": 19.161, "c": 8.147}, "sites": [["Rb", "4c", 0, 0.2282, 0.25], ["Sm", "4c", 0, 0.9945, 0.25], ["Mo", "8d", 0.0208, 0.4011, 0.5134], ["O", "8d", 0.1017, 0.3174, 0.9783], ["O", "8d", 0.2253, 0.4037, 0.3393], ["O", "8d", 0.2473, 0.4641, 0.0019], ["O", "8d", 0.2369, 0.41, 0.6834]], "relaxed_in": "r²SCAN", "starting_structure": "a measured one from the Crystallography Open Database"}, "ground_state": {"method": "r²SCAN", "program": "our DFT code", "energy_above_hull_meV_per_atom": 0, "magnetic_order_without_4f_moments": "none"}, "notes_on_the_results": {"notes": ["Charges from +2 to −2 were calculated, in a supercell of 96 atoms whose images lie 9.6 Å apart. There, at one mean-value k-point, away from Γ, VASP relaxed 23 defect structures with PBEsol, and then, with r²SCAN, the best at each charge that the defect held. A relaxation stops, often at its first step in the second functional, once it is predicted to gain under 4 meV more in the first or 8 meV in the second, and that gain is counted. One that runs out of steps may have up to 50 meV left. The size correction (after Kumagai and Oba) uses a static permittivity taken as 6.3 to 10.8 by axis. In our DFT code's perturbation theory with r²SCAN a polar vibration is too near zero in frequency to fix the permittivity, and that vibration is taken as real and very soft.", "The level (+1/−1) takes more than one electron at once, but there the charge 0 lies 0.03 eV higher, so near that a negative U isn't shown.", "At a charge of +2, it has 6 O at 2.35 to 2.45 Å, where Rb had 6 O at 2.85 to 3.02 Å. At a charge of +1, with one unpaired electron and 80% of the atoms' spin on four Mo, it has 6 O at 2.36 to 2.43 Å, where Rb had 6 O at 2.85 to 3.02 Å, and lies 0.3 Å off the site. At a charge of −1, with three unpaired electrons and 83% of the atoms' spin on six Mo, it has 6 O at 2.37 to 2.40 Å, where Rb had 6 O at 2.85 to 3.02 Å, and lies 0.3 Å off the site. At a charge of −2, with four unpaired electrons and 67% of the atoms' spin on three Mo, it has 7 O at 2.30 to 3.16 Å, where Rb had 6 O at 2.85 to 3.02 Å, and lies 0.6 Å off the site, and 2 O atoms have moved 0.8 to 0.9 Å towards the defect's site.", "At a charge of +1 the defect can capture a hole from the valence-band top, which frees 4.23 eV. The atoms then move, by 2.2 amu^½ Å in mass-weighted distance, and give 0.59 eV to phonons, so the emission peaks at 3.64 eV. Of that relaxation, 0.28 eV is the correction for the cell's size, mostly for the ions' polarisation beyond it. The motion and its forces are only those within the cell. By the forces that set off that motion, the phonons' mean energy is 75 meV, and so the Huang–Rhys factor is 7.9. That makes the band 0.50 eV wide at half its height in the cold, and 0.53 eV at 300 K. The two states' parabolas cross 5.6 eV up, which is the classical barrier to capture without light. Any error in HSE06's gap passes into these energies. Stiff modes rule the phonons' mean energy, so the Huang–Rhys factor is a lower bound. This isn't the light of a transition within Sm's own d or f shells, which wasn't calculated. The hole is taken from its band's edge, though by this method it first traps itself in this crystal, by 0.86 eV, which would lower the zero-phonon line by as much. In our tests in GaN, this method's emission peaks were 0.15 to 0.9 eV too low.", "O₂ is taken as no richer than at 1000 K and 1 bar, and all else is at 0 K. With the Fermi level less than 2.95 eV above the valence-band top its energy is below zero, so it would form until it had pushed the Fermi level back.", "By this method, the last electron at a charge of −2 is bound hardly more deeply, if at all, than one that traps itself in the perfect crystal, which gains 0.74 eV with its self-interaction avoided. So it may belong or pass to the host, and that charge may not be stable. Each charge's spin was chosen at a k-point that splits degenerate levels, and in PBEsol unless another came close there, so a higher one may be the true one. Only the nearest neighbours are listed, so longer bonds may be left out. In such a compound of Mo, HSE06's gap may be too wide as well as too narrow, and the levels' depths err with it. The edges' error also passes into the formation energies of charged states, and of those with a shallow or localised carrier.", "The remaining notes are on the crystal's structure and ground state.", "Learned potentials relaxed some other structures of this formula and put them higher, and DFT didn't calculate them, so one may still be lower."]}, "run_times": {"this_property": ["Our DFT code, r²SCAN single point (48 atoms, 12 k-points): 25 s on 4 vCPUs (Intel Xeon).", "Our DFT code, HSE06 single point with band energies (48 atoms, 8 k-points, bands at 1 k-point): 2.6 min on 32 vCPUs (Intel Xeon).", "Our DFT code, r²SCAN single point with band energies (48 atoms, 24 k-points, bands at 4 k-points): 14 s on 16 vCPUs (AMD EPYC).", "Our DFT code, r²SCAN DFPT Γ-point phonons, permittivity and Born charges with their ground state (48 atoms, 12 k-points): 37 min on 16 vCPUs (Intel Xeon).", "pydefect, finite-size charge corrections, 23 runs: 2 to 4 s each on 4 vCPUs, summing to 56 s.", "Its runs, timed or not, include those on the perfect crystal, and any on an element, but not those behind its hull of competing phases."]}}